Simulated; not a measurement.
{"formula": "Sc2RuPt", "space_group": "Fm-3m", "property": "plasma frequency and Fermi velocity", "method": {"name": "r²SCAN", "program": "The DFT code and BoltzTraP2 26.3.1", "known_error": "In our tests on 28 metals, its plasma frequencies missed the measured ones by 13% in the median and were mostly too high, most of all in the magnets Fe and FeSn, at 1.7 and 2.6 times the measured."}, "notes": ["BoltzTraP2 interpolated the bands from 680 irreducible k-points. The sums over the Fermi surface are at 300 K, without spin–orbit coupling. The plasma frequency is Drude's, unscreened. All electrons are taken to have one mean free path λ, which isn't calculated. Correlations that make electrons heavier are left out."], "values": {"plasma_frequency_eV": 4.07, "rms_fermi_velocity_1e5_m_per_s": 6.9, "resistivity_times_mean_free_path_1e-16_ohm_m2": 21.8}, "structure": {"cell": {"a": 6.453}, "sites": [["Sc", "8c", 0.25, 0.25, 0.25], ["Ru", "4a", 0, 0, 0], ["Pt", "4b", 0.5, 0.5, 0.5]], "relaxed_in": "r²SCAN", "starting_structure": "a calculated one from the Materials Project"}, "ground_state": {"method": "r²SCAN", "program": "dft", "energy_above_hull_meV_per_atom": 16, "magnetic_order": "none"}, "notes_on_the_results": {"notes": ["On their own k-mesh, these sums have 0.22 states per eV and atom at the Fermi level.", "The remaining notes are on the crystal's structure and ground state.", "The crystal lies 16 meV per atom above another structure of this formula, one from Alexandria in space group P4/mmm."]}, "run_times": {"this_property": ["r²SCAN single point with band energies, 7 runs (4 atoms, 9×9×9 k-mesh): from 7 s (bands at 47 k-points) to 23 s (bands at 680 k-points) on 4 vCPUs (AMD EPYC), summing to 84 s.", "BoltzTraP2, band interpolation and Boltzmann transport, 4 runs (4 atoms, 4 bands): from 8 s (120 irreducible k-points) to 14 s (680 irreducible k-points) on 4 vCPUs (Intel Xeon), summing to 42 s.", "Together these used 8.4 vCPU-minutes."]}}